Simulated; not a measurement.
{"series": "Ions by the loss of CO from MoCpCl(CO)ₙ, in the gas", "what_changes": "the number of CO ligands, n", "about": "These values are gathered from the members' own records, and the series may have further members that aren't given here. A pair of members is compared in the methods that have both. The methods disagree on it if two put it in opposite orders, each by more than any stated margin, and it's otherwise too close to tell if one is within that margin. Signs are counted likewise. A percentage is null where the mean size is within the margin. Agreement between methods doesn't show that they're right.", "quantities": [{"quantity": "the threshold at 0 K of dissociative ionisation, in eV", "methods_and_checks": ["A threshold is the least energy that an electron has to bring for the parts at rest, with no barrier or resonance calculated, and a negative one means that the step gives out energy. Single points in PySCF, in a triple-zeta basis with diffuse functions (quadruple zeta for CCSD(T)), on ωB97X-D3(BJ) structures, with a shared spin–orbit shift and, unless the value is vertical, zero-point energy. A member may never have been made. Each ion has the lowest form that any start reached. Other isomers weren't searched for, and may lie lower. The check that follows covers only the members that are marked as within it. On 16 measured thresholds of dissociative ionisation (of halomethanes, three hydrides and three carbonyls), ωB97M-V is off by a mean of 0.25 eV (2.1%), which passes the limit of 3% that was set beforehand, as do its trends."], "members": [{"member": "e⁻ + MoCpCl(CO) → MoCpCl⁺ + CO + 2 e⁻", "ωB97M-V": 7.9, "PBE0-D3(BJ)": 8.06, "r²SCAN-D4": 8.23, "B2GP-PLYP-D3(BJ)": 8.05, "CCSD(T)": 7.96}, {"member": "e⁻ + MoCpCl(CO)2 → MoCpCl(CO)⁺ + CO + 2 e⁻", "note": "The triplet of MoCpCl(CO)2 lies too close to its singlet to be sure of its spin. The quartet of MoCpCl(CO)⁺ lies too close to its doublet to be sure of its spin.", "ωB97M-V": 8.27, "PBE0-D3(BJ)": 8.56, "r²SCAN-D4": 8.69, "B2GP-PLYP-D3(BJ)": 8.63}, {"member": "e⁻ + MoCpCl(CO)3 → MoCpCl(CO)2⁺ + CO + 2 e⁻", "note": "ωB97M-V lies 0.32 eV outside the other functionals' range for this value, so the main value is unsure. In smaller compounds of transition metals where it did so, CCSD(T) usually lay towards the others.", "ωB97M-V": 8.17, "PBE0-D3(BJ)": 8.49, "r²SCAN-D4": 8.55, "B2GP-PLYP-D3(BJ)": 8.54}], "agreement": {"all methods": {"on_each_member's_sign": {"agree": 3, "disagree": 0}, "on_each_pair's_order": {"agree": 3, "disagree": 0}}, "PBE0-D3(BJ) against ωB97M-V": {"on_each_member's_sign": {"agree": 3, "disagree": 0}, "on_each_pair's_order": {"agree": 3, "disagree": 0}, "mean_difference": 0.257, "mean_absolute_difference_as_percent_of_the_mean_size": 3.2, "mean_absolute_difference_in_changes_between_members_as_percent_of_their_mean_size": 43.2}, "r²SCAN-D4 against ωB97M-V": {"on_each_member's_sign": {"agree": 3, "disagree": 0}, "on_each_pair's_order": {"agree": 3, "disagree": 0}, "mean_difference": 0.377, "mean_absolute_difference_as_percent_of_the_mean_size": 4.6, "mean_absolute_difference_in_changes_between_members_as_percent_of_their_mean_size": 24.3}, "B2GP-PLYP-D3(BJ) against ωB97M-V": {"on_each_member's_sign": {"agree": 3, "disagree": 0}, "on_each_pair's_order": {"agree": 3, "disagree": 0}, "mean_difference": 0.293, "mean_absolute_difference_as_percent_of_the_mean_size": 3.6, "mean_absolute_difference_in_changes_between_members_as_percent_of_their_mean_size": 59.5}}}, {"quantity": "the threshold at 0 K of dissociative attachment, with the electron on what remains, in eV", "methods_and_checks": ["A threshold is the least energy that an electron has to bring for the parts at rest, with no barrier or resonance calculated, and a negative one means that the step gives out energy. Single points in PySCF, in a triple-zeta basis with diffuse functions (quadruple zeta for CCSD(T)), on ωB97X-D3(BJ) structures, with a shared spin–orbit shift and, unless the value is vertical, zero-point energy. A member may never have been made. Each ion has the lowest form that any start reached. Other isomers weren't searched for, and may lie lower. Thresholds of attachment aren't checked against measurements."], "members": [{"member": "e⁻ + MoCpCl(CO) → MoCpCl⁻ + CO", "ωB97M-V": 0.34, "PBE0-D3(BJ)": 0.82, "r²SCAN-D4": 1.01, "B2GP-PLYP-D3(BJ)": 0.47, "CCSD(T)": 0.32}, {"member": "e⁻ + MoCpCl(CO)2 → MoCpCl(CO)⁻ + CO", "note": "The triplet of MoCpCl(CO)2 lies too close to its singlet to be sure of its spin. "}, {"member": "e⁻ + MoCpCl(CO)3 → MoCpCl(CO)2⁻ + CO", "ωB97M-V": -0.96, "PBE0-D3(BJ)": -0.81, "r²SCAN-D4": -0.87, "B2GP-PLYP-D3(BJ)": -0.89}]}]}